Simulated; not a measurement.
{"formula": "C18H16Br2N4", "space_group": "P2_1/c", "property": "refractive index and optical absorption", "method": {"name": "r²SCAN+rVV10 by independent particles, moved to HSE06's gap, without excitons, local fields, phonons or spin–orbit coupling", "program": "dft", "known_error": "In our tests on three crystals of molecules or rare-gas atoms the refractive index was 6 to 9% too high, partly because their relaxed cells are denser than the measured ones."}, "notes": ["Local fields, which are strong in a molecule or a molecular ion, would lower the index most along its bonds, and can halve the birefringence.", "The onsets rest on HSE06's gap, which is too narrow in such crystals, and leave out excitons, which lower a real edge and so take back much of that error, or reverse it. In our two tests, that gap lay 0.3 and 0.4 eV above the measured edge of absorption.", "Coordinates of k are in the reciprocal axes of the conventional cell."], "caution": "Some of these results are doubtful; see the notes after them.", "values": {"refractive_index_at_long_wavelengths": 2.0, "electronic_permittivity": 4.17, "refractive_index_at_589_nm": 2.21, "refractive_index_at_589_nm_by_polarisation": {"along b": 1.66, "at 39° from a": 1.82, "at 30° from c": 3.15}, "birefringence_at_long_wavelengths": 0.96, "birefringence_at_589_nm": 1.483, "abbe_number": null, "onset_of_direct_absorption_at_1_per_μm_eV": 2.9, "onset_above_band_gap_eV": 0.37, "onset_of_direct_absorption_at_10_per_μm_eV": 2.95, "direct_absorption_at_589_nm_per_μm": 0, "efficiency_of_an_ideal_solar_cell_0.5_μm_thick_by_direct_absorption_percent": 4.1}, "structure": {"cell": {"a": 6.851, "b": 3.9, "c": 31.232, "beta": 99.48}, "sites": [["C", "4e", 0.0315, 0.0416, 0.3028], ["C", "4e", 0.0607, 0.2561, 0.8892], ["C", "4e", 0.1065, 0.5627, 0.1307], ["C", "4e", 0.1185, 0.4609, 0.174], ["C", "4e", 0.1946, 0.2772, 0.8235], ["C", "4e", 0.2126, 0.1769, 0.8667], ["C", "4e", 0.2451, 0.7368, 0.9839], ["C", "4e", 0.2658, 0.4783, 0.1073], ["C", "4e", 0.4152, 0.5523, 0.0101], ["H", "4e", 0.0228, -0.0373, 0.2694], ["H", "4e", 0.0682, 0.176, 0.9226], ["H", "4e", 0.1162, 0.5678, 0.9768], ["H", "4e", 0.2003, 0.549, 0.5025], ["H", "4e", 0.2461, 0.1827, 0.6897], ["H", "4e", 0.2856, 0.6783, 0.4535], ["H", "4e", 0.3408, 0.4645, 0.3825], ["H", "4e", 0.3915, 0.1683, 0.6243], ["N", "4e", 0.2603, 0.573, 0.0676], ["N", "4e", 0.4242, 0.0286, 0.5508], ["Br", "4e", 0.3951, 0.1524, 0.7911]], "relaxed_in": "r²SCAN+rVV10", "starting_structure": "a measured one from the Crystallography Open Database"}, "ground_state": {"method": "r²SCAN+rVV10", "program": "dft", "energy_above_hull_meV_per_atom": 326, "magnetic_order": "none"}, "notes_on_the_results": {"notes": ["Every transition is moved up by 0.79 eV, which makes the least direct gap 2.81 eV, as in HSE06. The band gap in HSE06 is 2.53 eV, and without phonons nothing is absorbed between the two.", "The transition across r²SCAN+rVV10's least direct gap, at the zone-boundary point k = (0.5, 0.5, 0), is forbidden or nearly so: its Kane energy 2|p|²/m is under 0.01 eV. The first transition at that point whose mean Kane energy is 1 eV or more lies 0.31 eV higher.", "The polarisations' onsets lie close together: their spread, from where one reaches 1 per μm to where all do, is 0.06 eV.", "Up to 10 eV, the mean ε₂, smoothed by 0.1 eV, has 6 peaks, of which the lowest in energy and the most prominent are 19 at 3.1 eV, 1.9 at 4.6 eV, 3.4 at 6.2 eV and 2.3 at 7.7 eV.", "The mean index rises by 0.3017 from 656 to 486 nm, for an Abbe number of 4.0, which doesn't count, since with phonons the crystal would absorb some of that light across its indirect gap.", "The mean indices, the absorption, its onsets and the efficiency are from n and k averaged over the three principal polarisations, whose permittivities are the eigenvalues of the complex tensor. The electronic permittivity is the mean of those eigenvalues in the static limit, and so needn't be the mean index squared.", "Sunlight (AM1.5G) offers 5.8 mA/cm² above the band gap of 2.53 eV, of which a film 500 nm thick on a mirror, with no reflection at its front, absorbs 2.0 by direct transitions. With only the radiative loss of a perfect absorber with that gap, a film's efficiency would be 4.1%.", "At photon energies where a polarisation has a negative ε₁ and an ε₂ under 0.05, it reflects light and hardly absorbs it, so its k counts as zero in the absorption, the onsets and the efficiency. That holds for a uniform film, and for these smeared lines, which have no far tails. Lines with tails could absorb much of that light, and so could a film of very fine grains, unless all three ε₁ are negative. Counting that k would raise the efficiency from 4.1 to 5.1%. Part of the solar current comes from photon energies at which a polarisation has a negative ε₁, and a flat face would reflect over 90% of its light. Leaving those k out would lower the efficiency from 4.1 to 3.1%.", "The remaining notes are on the crystal's structure and ground state.", "Its volume ends 7% smaller than in the measured structure from which it began. The calculation leaves out thermal and zero-point expansion.", "In our tests on crystals of molecules, so narrow a gap in r²SCAN+rVV10 was typically 25 to 40% narrower than HSE06's, which may itself be too narrow."]}, "run_times": {"this_property": ["HSE06 single point with band energies (80 atoms, 15 k-points, bands at 8 k-points): 49 s on 32 vCPUs (AMD EPYC).", "r²SCAN+rVV10 single point with independent-particle optics (80 atoms, 24 k-points, 318 bands, k·p interpolation between the k-points): 50 s on 16 vCPUs (AMD EPYC).", "r²SCAN+rVV10 single point with independent-particle optics (80 atoms, 24 k-points, 1 k-point for the optics, 104 empty bands): 36 s on 16 vCPUs (AMD EPYC).", "Together these used 49 vCPU-minutes."]}}